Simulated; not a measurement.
{"formula": "Bi3NbO7", "space_group": "C222_1", "property": "lattice thermal conductivity", "of": {"temperature_K": 300}, "method": {"name": "harmonic phonons by finite displacements in r²SCAN", "program": "Our DFT code for the forces and phonopy 4.13 for the interpolation, with our own scripts for the force constants and sums", "known_error": "In our tests of r²SCAN, 11 of 136 crystals with a measured structure had an imaginary mode, and in 7 crystals whose lowest mode was at 20i to 73i cm⁻¹, VASP's lay within 9 cm⁻¹ of it."}, "notes": ["Wavevectors q are in the reciprocal axes of the conventional cell. After ≡ comes the shortest equivalent one.", "The vibrations are calculated without spin–orbit coupling, which can shift them with such heavy atoms.", "The remaining notes are on the crystal's structure and ground state.", "With spin–orbit coupling a gap in r²SCAN is usually too narrow, so it needn't be nearer the real one than the gap without."], "caution": "Some of these results are doubtful; see the notes after them.", "values": {"conductivity_W_per_m_K": null}, "structure": {"cell": {"a": 7.881, "b": 10.914, "c": 7.612}, "sites": [["Bi", "4a", 0.049, 0, 0], ["Bi", "8c", 0.2381, 0.2564, 0.7586], ["Nb", "4a", 0.5067, 0, 0], ["O", "4b", 0, 0.1354, 0.25], ["O", "4b", 0, 0.5543, 0.25], ["O", "4b", 0, 0.8622, 0.25], ["O", "8c", 0.1601, 0.3701, 0.0537], ["O", "8c", 0.2039, 0.3849, 0.4616]], "relaxed_in": "r²SCAN", "starting_structure": "a calculated one from the Alexandria database"}, "ground_state": {"method": "r²SCAN", "program": "our DFT code", "energy_above_hull_meV_per_atom": 17, "magnetic_order": "none"}, "notes_on_the_results": {"notes": ["No conductivity was calculated, since the Boltzmann equation needs every phonon to be real.", "There are imaginary modes at 6 of the 6 wavevectors that were calculated. The lowest calculated mode is 154i cm⁻¹ at the zone-boundary point q = (1, 0, 0) ≡ (0, 1, 0). It has 80% of its kinetic energy on O and 19% on Bi, and moves the atoms mostly along c. O moves furthest. So the crystal would distort at 0 K, unless zero-point motion prevents it. Heat can make such a structure stable, which harmonic phonons can't show.", "The remaining notes are on the crystal's structure and ground state.", "The crystal lies 17 meV per atom above another structure of this formula, one built by analogy with a form of Sm₃NbO₇, in space group P-1.", "Without spin–orbit coupling, a wide gap in r²SCAN of an oxide of Bi is typically within about 10% of the measured edge of absorption."]}, "run_times": {"this_property": ["Our DFT code, r²SCAN single point (22 atoms, 64 k-points): 41 s on 4 vCPUs (AMD EPYC).", "Our DFT code, r²SCAN single point, 157 runs: from 14 s (22 atoms, 64 k-points) to 72 s (44 atoms, 32 k-points) on 16 vCPUs (AMD EPYC), summing to 1.9 h.", "Our DFT code, r²SCAN DFPT permittivity and Born charges with their ground state (22 atoms, 48 k-points, further k-points of its own for the field's response): 23 s on 16 vCPUs (AMD EPYC).", "phonopy, phonon spectrum and thermal properties from given force constants (22 atoms): 10 s on 4 vCPUs (Intel Xeon).", "phonopy, phonon density of states from given force constants (22 atoms): 2 s on 4 vCPUs (Intel Xeon).", "Together these used 30 vCPU-hours."]}}